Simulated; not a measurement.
{"formula": "W4PCl11", "space_group": "P1", "property": "altermagnetism and spin splitting", "method": {"name": "r²SCAN+U+rVV10 (U = 3 eV on W)", "program": "dft", "known_error": "Its classing of a given order agreed with a second analysis for all 137 antiferromagnets in our tests, so it is as sure as the calculated order and structure."}, "notes": ["The values leave out spin–orbit coupling.", "The remaining notes are on the crystal's structure and ground state.", "The magnetic orders were compared without spin–orbit coupling, which is strong on W, and can change which is lowest.", "r²SCAN+U+rVV10 can choose the wrong magnetic order, or give one to a crystal that really has none.", "With a U, an order of the d orbitals can distort a crystal far more than it really does."], "caution": "The crystal's structure or ground state is in some doubt; see the notes after the results.", "structure": {"cell": {"a": 8.303, "b": 8.381, "c": 11.746, "alpha": 85.38, "beta": 85.39, "gamma": 78.63}, "sites": [["W", "1a", 0, 0, 0], ["W", "1a", 0.0026, 0.9951, 0.7504], ["W", "1a", 0.2446, 0.9053, 0.2444], ["W", "1a", 0.2574, 0.8904, 0.4873], ["W", "1a", 0.5747, 0.5735, 0.4886], ["W", "1a", 0.5844, 0.5601, 0.2455], ["W", "1a", 0.6728, 0.3253, 0.7499], ["W", "1a", 0.6778, 0.321, 0.0007], ["P", "1a", 0.3234, 0.653, 0.3714], ["P", "1a", 0.9246, 0.2457, 0.8618], ["Cl", "1a", 0.011, 0.9929, 0.3808], ["Cl", "1a", 0.0834, 0.7594, 0.1354], ["Cl", "1a", 0.0838, 0.4039, 0.8457], ["Cl", "1a", 0.089, 0.7542, 0.6321], ["Cl", "1a", 0.1668, 0.1433, 0.1053], ["Cl", "1a", 0.1692, 0.1322, 0.6062], ["Cl", "1a", 0.1725, 0.4861, 0.3891], ["Cl", "1a", 0.2394, 0.8994, 0.8683], ["Cl", "1a", 0.3993, 0.0607, 0.3495], ["Cl", "1a", 0.4288, 0.4127, 0.6321], ["Cl", "1a", 0.4349, 0.4031, 0.1369], ["Cl", "1a", 0.4904, 0.8056, 0.1174], ["Cl", "1a", 0.4983, 0.8144, 0.602], ["Cl", "1a", 0.5157, 0.1742, 0.8933], ["Cl", "1a", 0.5777, 0.5589, 0.8691], ["Cl", "1a", 0.6778, 0.3284, 0.3809], ["Cl", "1a", 0.7426, 0.7159, 0.3486], ["Cl", "1a", 0.7587, 0.0831, 0.6368], ["Cl", "1a", 0.7606, 0.0829, 0.1347], ["Cl", "1a", 0.8162, 0.4891, 0.6074], ["Cl", "1a", 0.824, 0.4846, 0.1064], ["Cl", "1a", 0.8504, 0.8391, 0.8939]], "relaxed_in": "r²SCAN+U+rVV10 (U = 3 eV on W)", "starting_structure": "a calculated one from the Materials Project"}, "values": {"is_altermagnet": false, "largest_spin_moment_within_a_sphere_μB": 1.76}, "ground_state": {"method": "r²SCAN+U+rVV10", "program": "dft", "energy_above_hull_meV_per_atom": 94, "magnetic_order": "antiferromagnetic"}, "notes_on_the_results": {"notes": ["In the calculated order, spins are opposed in all of the W5–W6 pairs at 2.86 Å and in all of the W1–W2 pairs at 2.93 Å. An element's sites are numbered as they come in the structure. The real crystal's pattern can be another.", "It isn't an altermagnet, since a translation takes one spin's atoms to the other's, which makes the two spins' bands the same at every k-point. None of the orders that were searched is one.", "The remaining notes are on the crystal's structure and ground state.", "The crystal's structure is within 0.1 Å of space group Cm.", "The crystal's relaxation began in space group C2/m with 32 atoms in the primitive cell, and didn't keep that symmetry.", "Another structure of this formula, one from the Materials Project in space group Cmcm, lies 16 meV per atom below the crystal.", "Another structure of this formula, one from the Materials Project in space group C2/m, lies 14 meV per atom below the crystal.", "The lowest calculated mixture of competing phases rests on the fitted energy of W, with which that metal's compounds are usually off by 0.1 eV for each of its atoms, and seldom by over 0.3. Alloys and other metal-rich compounds of W are left out in r²SCAN+U+rVV10, and one of them might lower the mixture.", "A U works against bonds between atoms of Mo or W, and favours moments in their place. In this crystal, atoms of Mo or W have moments, and their polyhedra share edges or faces. Not all such neighbours really bond. But if these do, their moments, their couplings and the gap may be false, and a form with shorter bonds may be more stable.", "The gap in r²SCAN+U+rVV10 may be too narrow, but a U on Mo or W can also open a gap in a crystal that is really a metal."]}}